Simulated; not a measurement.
{"formula": "La2Cu4ZnGa3", "space_group": "P-4m2", "property": "orbital make-up of the electronic states", "method": {"name": "r²SCAN, with Löwdin's projections of the states", "program": "our DFT code", "known_error": "In our tests on 61 crystals, our DFT code and VASP agreed within 0.05 eV on a centre and 1 point on a share nine times in ten, but another choice of orbitals often changes a share by 10 to 60% of itself, and typically moves a centre by 0.1 eV, or by 0.3 for an early metal's d and 0.7 for a metal's p."}, "notes": ["Our DFT code projects the states on free atoms' orbitals, made orthogonal by Löwdin's method, and our own script averages over energy, so counts and shares are approximate.", "A shell's centre is the mean energy of the middle 80% of its filled states, over all its element's atoms, and its marks are the means around their 10% and 90% points. Its count includes its share of the bonds, so a formally empty shell has one too.", "In our tests against measurement (in arXiv:1505.05245 and arXiv:2007.11150), r²SCAN put the d states of Zn and Cd 1.6 to 3.2 eV too high.", "Energies are from the Fermi level, and states are counted down to −12 eV, or −17 for La 5d, Zn 3d, Ga 4s and Ga 4p. A shell may have gaps between its marks, so its centre is a mean and needn't be a level. Weight in a distant band can pull a mark far out, and the centre too.", "Densities of states are of both spins, and are converged to about 5%, except beside narrow peaks and in dips. Those at the Fermi level are averaged over about 0.1 eV, so beside a steep edge they take in its tail.", "The rest of the states lies in shells that aren't named, such as most elements' outer s, or in no orbital, as between the atoms. Most metals' empty p shells aren't projected on, so their neighbours' counts and shares take in part of that weight.", "The d shell of La is wide enough to take in part of the neighbours' states, so its weight in the filled states and at the Fermi level can be too high.", "The f shell of La is empty in the free atom, so its count is mixed in from other states, and its weight in the filled states and at the Fermi level depends much on the projection."], "structure": {"cell": {"a": 4.315, "c": 9.817}, "sites": [["La", "2g", 0, 0.5, 0.2446], ["Cu", "1a", 0, 0, 0], ["Cu", "1b", 0.5, 0.5, 0], ["Cu", "2g", 0, 0.5, 0.6254], ["Zn", "1c", 0.5, 0.5, 0.5], ["Ga", "1d", 0, 0, 0.5], ["Ga", "2g", 0, 0.5, 0.8733]], "relaxed_in": "r²SCAN", "starting_structure": "a calculated one from the Alexandria database"}, "values": {"filled_shells": {"La 5d": {"electrons_per_atom": 2.3, "centre_eV": -2.28, "lower_mark_eV": -6.6, "upper_mark_eV": -0.2}, "La 4f": {"electrons_per_atom": 0.2, "centre_eV": -1.72, "lower_mark_eV": -4.6, "upper_mark_eV": -0.2}, "Cu 3d": {"electrons_per_atom": 9.7, "centre_eV": -3.19, "lower_mark_eV": -3.8, "upper_mark_eV": -2.5}, "Zn 3d": {"electrons_per_atom": 10.0, "centre_eV": -7.35, "lower_mark_eV": -7.5, "upper_mark_eV": -7.1}, "Ga 4s": {"electrons_per_atom": 1.3, "centre_eV": -6.35, "lower_mark_eV": -8.1, "upper_mark_eV": -1.9}, "Ga 4p": {"electrons_per_atom": 2.6, "centre_eV": -2.29, "lower_mark_eV": -5.5, "upper_mark_eV": -0.3}}, "states_at_the_fermi_level_per_eV_per_atom": 0.69, "mean_states_per_eV_per_atom_in_ranges_from_the_fermi_level": {"−1.5 to 0 eV": 0.55, "−0.3 to 0 eV": 0.66, "0 to 0.3 eV": 0.6, "0 to 1.5 eV": 0.4}, "shares_at_the_fermi_level_percent": {"La 5d": 38, "Ga 4p": 33, "Cu 3d": 9, "La 4f": 3, "Ga 4s": 2, "the rest": 16}, "states_at_the_fermi_level_per_eV_per_atom_of_its_element": {"La 5d": 1.31, "La 4f": 0.095, "Cu 3d": 0.15, "Zn 3d": 0.012, "Ga 4s": 0.041, "Ga 4p": 0.76}}, "ground_state": {"method": "r²SCAN", "program": "our DFT code", "energy_above_hull_meV_per_atom": 25, "magnetic_order": "none"}, "notes_on_the_results": {"notes": ["Within 1.5 eV of the Fermi level the density of states, per eV and atom and averaged over about 0.1 eV, is highest (0.72) at −0.35 eV. It stays above half of that from −1.58 to +0.83 eV, which reaches beyond those 1.5 eV. Within 1.5 eV of the Fermi level it is lowest (0.25) at the upper end of that range."]}, "run_times": {"this_property": ["Our DFT code, r²SCAN single point with density of states (10 atoms, 256 k-points, 1,575-point k-mesh for the density of states): 39 s on 16 vCPUs (AMD EPYC)."]}}